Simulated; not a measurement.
{"formula": "CdTeO4", "space_group": "P2/c", "property": "electric field gradients and quadrupole couplings", "method": {"name": "r²SCAN", "program": "dft", "known_error": "In our tests on 74 crystals, 83 quadrupole couplings of various elements lay typically 10% from the measured ones, and within 25% four times in five, though small ones can be far off."}, "notes": ["The gradients are for atoms at rest. Vzz is the tensor's principal value of largest size. A coupling is the size of eQVzz/h, for the isotope's tabulated quadrupole moment Q (Stone, IAEA, INDC(NDS)-0833, 2021). A site's number counts its element's sites in the structure's order.", "Spin–orbit coupling is left out, which can move the gradients at and beside Te. In our tests it moved some heavy elements' by next to nothing, and Bi's in Bi₂Se₃ by over half.", "The remaining notes are on the crystal's structure and ground state.", "The gap of an oxide of Zn, Cd, In or tetravalent Sn in r²SCAN is often half the real one."], "caution": "Some of these results are doubtful; see the notes after them.", "values": {"sites": {"Cd": {"Vzz_1e21_V_per_m2": -9.49, "asymmetry": 0.49}, "Te": {"Vzz_1e21_V_per_m2": 11.0, "asymmetry": 0.93}, "O1": {"Vzz_1e21_V_per_m2": 15.0, "asymmetry": 0.36, "Vzz_axis": "towards a neighbouring Te", "isotope": "17O", "quadrupole_coupling_size_MHz": 9.26, "highest_NQR_line_MHz": 2.71}, "O2": {"Vzz_1e21_V_per_m2": -11.8, "asymmetry": 0.82, "Vzz_axis": "at 87° to its shortest bond (to Te)", "isotope": "17O", "quadrupole_coupling_size_MHz": 7.3, "highest_NQR_line_MHz": 1.99}}}, "structure": {"cell": {"a": 5.055, "b": 5.862, "c": 5.186, "beta": 94.43}, "sites": [["Cd", "2e", 0, 0.1726, 0.25], ["Te", "2f", 0.5, 0.6577, 0.25], ["O", "4g", 0.2537, 0.1349, 0.612], ["O", "4g", 0.2969, 0.4044, 0.0555]], "relaxed_in": "r²SCAN", "starting_structure": "a calculated one, made by putting other elements into a structure from the Materials Project or the Crystallography Open Database and relaxing it with the learned potential PET-OMat"}, "ground_state": {"method": "r²SCAN", "program": "dft", "energy_above_hull_meV_per_atom": 12, "magnetic_order": "none"}, "notes_on_the_results": {"notes": ["By Löwdin's projections, O1's p orbital along the axis of Vzz holds 1.47 electrons, and the two across it 1.85 each on average; O2's p orbital along the axis of Vzz holds 1.89 electrons, and the two across it 1.59 each on average. These counts move charge from anions to cations, so they compare only between sites with like neighbours, and to about 0.03 electron. In our tests such counts followed large changes of a gradient, but not always those of about 10%.", "Where the asymmetry is near 1, Vzz's sign and axis say little.", "The remaining notes are on the crystal's structure and ground state.", "The crystal lies 12 meV per atom above another structure of this formula, one built by analogy with a form of CaTeO₄, in space group Pbcn."]}, "run_times": {"this_property": ["r²SCAN single point with electric field gradients (12 atoms, 256 k-points): 24 s on 4 vCPUs (Intel Xeon).", "r²SCAN single point (12 atoms, 256 k-points): 37 s on 4 vCPUs (Intel Xeon).", "Together these used 4.1 vCPU-minutes."]}}